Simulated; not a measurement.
{"formula": "TiRhGe", "space_group": "Ima2", "property": "magnetic moments under pressure", "method": {"name": "r²SCAN, from cells of slightly less and more volume with the shape and atoms relaxed, at 0 K", "program": "dft", "known_error": "In our tests of r²SCAN on three strongly magnetic metals, the net moment's fall with pressure was within 12% of the measured one in two of them, but three times too small in YFe₂, and in 29 crystals whose d ln m/d ln V was 1 or more, another meta-GGA found no magnetic order in half, and typically differed by a factor of two in the rest."}, "notes": ["The remaining notes are on the crystal's structure and ground state.", "r²SCAN can give a metal moments that are too large, or that the real one lacks, and can choose the wrong order."], "caution": "Some of these results are doubtful; see the notes after them.", "values": {"log_moment_slope_with_log_volume": 2.62, "hydrostatic_bulk_modulus_GPa": 185}, "structure": {"cell": {"a": 7.247, "b": 11.31, "c": 6.563}, "sites": [["Ti", "4b", 0.25, 0.0007, 0], ["Ti", "4b", 0.25, 0.225, 0.3478], ["Ti", "4b", 0.25, 0.6953, 0.8776], ["Rh", "4a", 0, 0, 0.3235], ["Rh", "8c", 0.045, 0.6246, 0.2056], ["Ge", "4b", 0.25, 0.0389, 0.5834], ["Ge", "8c", 0.0048, 0.6677, 0.5766]], "relaxed_in": "r²SCAN", "starting_structure": "a calculated one from the Materials Project"}, "ground_state": {"method": "r²SCAN", "program": "dft", "energy_above_hull_meV_per_atom": 0, "magnetic_order": "ferromagnetic"}, "notes_on_the_results": {"notes": ["With 2% less and more volume (steps of 0.02 in ln V), and the shape and atoms relaxed, in the same magnetic order, the pressure changes by +3.86 and −3.53 GPa, which is a bulk modulus of 185 GPa. Each 1% of volume changes a by 0.41%, b by 0.32% and c by 0.26%.", "The integral of the spin density's size, which is 0.20 μB per atom, changes by −5.79% when squeezed and by +4.70% when stretched, so d ln m/d ln V is 2.62. The net moment changes by −0.029 and +0.023 μB per formula unit.", "Its elastic constants didn't settle whether the structure is mechanically stable, and these results are for it with its symmetry kept."]}, "run_times": {"this_property": ["r²SCAN relaxation in a fixed cell, 8 runs (18 atoms, 384 k-points, spin-polarised): from 71 s (2 steps) to 2.4 min (4 steps) on 16 vCPUs, summing to 14 min."]}}